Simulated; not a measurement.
{"step": "Al(CH3)2* + TiI4* → Al(CH3)2I* + TiI3*", "face": "Al₃Ti(110)", "about": "Part of a network of reactions for the thermal atomic layer deposition of Al3Ti on itself. The slab was cut from the crystal at rev-vdW-DF2's lattice (a = 3.833, c = 8.610 Å), and is 8.1 Å thick, with its lowest 57% of atoms held and Al outermost. In rev-vdW-DF2 it had the lowest surface energy of 23 endings of 9 low-index faces that aren't polar, each in its smallest cell, at chemical potentials midway between those of the film's equilibria with its two neighbouring solids. In rev-vdW-DF2's tests of this slab with Cl, CO and an adatom, a finer k-mesh than the energies' moved an energy of adsorption by up to 0.03 eV (1.9%), a wider cell (where the site was the same) by 0.007 eV (0.5%), and more held layers by 0.07 eV (4.5%), where the percentages are of those energies' mean size.", "method": "Plane-wave PAW DFT in our DFT code. rev-vdW-DF2 made the structures and vibrations, from starts that learned potentials proposed, and r²SCAN+rVV10, optB88-vdW and RPBE are single points on those structures. optB88-vdW is close kin to rev-vdW-DF2, so their agreement shows little, and RPBE has no dispersion, so it binds large fragments too weakly. A star marks what is adsorbed. Each fragment is alone in its cell on a clean face, where a film that grows is crowded and rough. Energies are electronic, with no zero-point energy unless they say so. The slab is Al66Ti18, with its lowest 48 atoms held, in a cell of 1.40 nm² by 25 Å, with a dipole correction. Its k-mesh is 2×2 shifted for structures and 3×3 shifted for energies, which are extrapolated from a Gaussian smearing of 0.2 eV. Each energy had a search for lower electronic states. rev-vdW-DF2's also tested for a magnet, and the other methods have spin only where it found one. Wavenumbers are with the slab held still, so by the reduced mass the stretch of a bond to one of its atoms is too low, by up to about half where that atom is much the lighter. Reactants and products are each at their lowest found, and apart, from runs that aren't among those timed here. For a metal complex that any cycle doses, a whole silane, H2, O2, O3 and N2O, that is only among the forms in which it lands from the gas. Atoms count as bonded within 1.22 times the sum of their covalent radii plus 0.1 Å, and hollows of different stacking aren't told apart.", "search": "The learned potential PET-MAD began 18 scans and 40 guesses with the bonds half made, and refined the lowest, which it also tried at 24 other places. Another learned potential climbed from 32 copies of the lowest tops. DFT tried 2 of the lowest paths, and a lower one may exist. Moves between sites and conformers are taken to be faster than the step. One calculator jumped between all these structures, which is the likely cause of any warning on its trajectory's energy.", "known_errors": ["Against 15 barriers of small molecules on Ru, Rh, Ir and NiAl, derived from measurements (three are those of functionals that match molecular beams, one of them RPBE), the mean absolute error was 0.41 eV (46% of the mean size) in rev-vdW-DF2, 0.50 (55%) in r²SCAN+rVV10, 0.35 (39%) in optB88-vdW and 0.16 (18%) in RPBE. On average rev-vdW-DF2 put the 7 from the gas 0.56 eV (77%) too low, the 5 splittings on the surface 0.29 eV (31%) too low and the 3 recombinations 0.28 eV (22%) too high. In rev-vdW-DF2, 29 differences between them of over 0.2 eV (0.87 on average) were 58% off, and 86% had the right sign. So rev-vdW-DF2 missed our pass mark (0.2 eV and 25%, with differences under 50% off and 85% right in sign). RPBE met it. Trends between faces are barely tested. No measured case had a halogen, a precursor or a large ligand, or was on Mo or a silicide.", "In all 26 whole reactions that were checked against tabulated enthalpies (of metal halides, carbonyls and RuO₄), all four methods put the way from the gaseous precursor to the film too far uphill, by a mean 1.6 to 1.9 eV a molecule (47% to 57% of the mean size). Their spread doesn't show this error, and how it's shared among the steps is unknown.", "A random 162 steps were searched again on PET-MAD alone, about three times as hard and from another seed. In rev-vdW-DF2 its top was over 0.1 eV lower (about 14% of a typical barrier) in 24, and that much higher in 11. Only 10 of the lower ones were converged saddles that lead to the products, and those were at most 0.5 eV lower.", "As a test of the program alone, VASP made r²SCAN+rVV10 single points on the same structures for 1099 steps of smaller fragments without spin. Its barriers differed from our DFT code's by a mean 0.004 eV (0.6% of their mean size), and by at most 0.03."], "outcome": "The top is a saddle that was converged on DFT's forces, with a negative curvature along its mode. DFT relaxations from its two sides gave the structures before and after it. Those could stop at 0.05 eV/Å, so either may be a shelf and no true minimum. It's the highest point of a path of several stages, not all of which DFT followed.", "top_above_the_reactants_eV": {"rev-vdW-DF2": 0.2, "r²SCAN+rVV10": 0.18, "optB88-vdW": 0.18, "RPBE": 0.34, "range": "0.16 eV, 71% of their mean size (0.02 eV without RPBE)"}, "reaction_energy_eV": {"rev-vdW-DF2": -0.03, "r²SCAN+rVV10": 0.05, "optB88-vdW": -0.01, "RPBE": -0.03, "range": "0.08 eV, of values near zero (0.08 eV without RPBE)", "signs": "too near zero to tell"}, "rates": {"about": "By transition-state theory, at kT/h over the highest in free energy of the top and the two sides, with no tunnelling, diffusion or count of equivalent paths. Where two fragments meet, a constant is per site, and is to be multiplied by both coverages. The adsorbate's atoms vibrate harmonically on a rigid slab, with imaginary modes and those under 50 cm⁻¹ raised to that, which understates the entropy of what is loosely bound.", "°C": [200, 300, 400], "forward": {"rev-vdW-DF2_zero_point_change_to_the_top_eV": 0.0, "rev-vdW-DF2_prefactor_over_the_top_at_300_°C_per_s": "7.0e+11", "log10_rate_constant_per_s": {"rev-vdW-DF2": [9.7, 10.1, 10.3], "r²SCAN+rVV10": [9.9, 10.2, 10.5], "optB88-vdW": [9.9, 10.2, 10.5], "RPBE": [8.2, 8.8, 9.3], "range": [1.7, 1.4, 1.2], "range_without_RPBE": [0.2, 0.1, 0.2]}}, "backward": {"rev-vdW-DF2_zero_point_change_to_the_top_eV": 0.0, "rev-vdW-DF2_prefactor_over_the_top_at_300_°C_per_s": "5.5e+11", "log10_rate_constant_per_s": {"rev-vdW-DF2": [9.3, 9.8, 10.1], "r²SCAN+rVV10": [10.4, 10.6, 10.8], "optB88-vdW": [9.7, 10.1, 10.3], "RPBE": [7.8, 8.5, 9.0], "range": [2.6, 2.1, 1.8], "range_without_RPBE": [1.1, 0.8, 0.7]}}}, "in_rev-vdW-DF2": {"apart": {"Al(CH3)2*": "Al to 4 Al and 1 Ti", "TiI4*": "Ti to 4 Al and 1 Ti; I to 1 Al (×4)", "Al(CH3)2I*": "Al to 4 Al and 1 Ti; I to 2 Al", "TiI3*": "Ti to 4 Al and 1 Ti; I to 1 Al (×2); I to 2 Al"}, "along_the_path": {"before": {"eV_against_the_top_on_the_structures_mesh": -0.21, "parting_Ti10–I14_Å": 2.84, "forming_Al1–I14_Å": 3.24, "bonded": "Al to 3 Al and 1 Ti; Ti to 4 Al and 1 Ti; I to 1 Al (×4)"}, "top": {"eV_against_the_top_on_the_structures_mesh": 0.0, "parting_Ti10–I14_Å": 3.83, "forming_Al1–I14_Å": 2.93, "bonded": "Al to 2 Al and 1 Ti; Ti to 4 Al and 1 Ti; I to 1 Al (×2); I to 2 Al (×2)"}, "after": {"eV_against_the_top_on_the_structures_mesh": -0.43, "parting_Ti10–I14_Å": 5.35, "forming_Al1–I14_Å": 2.83, "bonded": "Al to 4 Al and 1 Ti; C to 1 Al; Ti to 4 Al and 1 Ti; I to 1 Al (×4)"}}, "at_the_top": {"bonds_to_the_slab_Å": {"Al1–Al(s)": [2.89, 2.94], "Al1–Ti(s)": [2.97], "Ti10–Ti(s)": [2.72], "Ti10–Al(s)": [2.86, 2.96, 3.0, 3.1], "I11–Al(s)": [2.77], "I12–Al(s)": [2.8, 3.25], "I13–Al(s)": [2.78], "I14–Al(s)": [2.86, 3.17]}, "own_bonds_Å": {"Al1–C2": 2.01, "Al1–C6": 2.0, "Ti10–I11": 2.81, "Ti10–I12": 2.88, "Ti10–I13": 2.78, "Al1–I14": 2.93}, "bader_charge_e": -1.39, "bader_charges_e": {"Al1": 1.57, "C2": -0.71, "C6": -0.72, "Ti10": 1.04, "I11": -0.62, "I12": -0.61, "I13": -0.61, "I14": -0.67}, "work_function_eV": {"clean": 4.3, "with_it": 4.58}, "d_band_centre_of_the_bonded_atoms_when_clean_eV": 1.23, "moment_of_the_cell_μB": 0.88, "largest_move_of_a_slab_atom_Å": 0.12, "wavenumbers_cm-1": "31i 20 27 32 50 60 65 74 78 81 85 87 95 109 125 128 135 147 174 184 186 201 211 227 527 554 565 611 624 703 1158 1166 1380 1385 1392 1393 2897 2898 2957 2959 2988 3005", "structure_Å": "Al1 0.00 0.00 1.70; C2 -1.63 0.59 2.71; H3 -2.59 0.16 2.36; H4 -1.46 0.25 3.74; H5 -1.76 1.69 2.77; C6 1.59 0.58 2.76; H7 2.58 0.29 2.38; H8 1.59 1.68 2.92; H9 1.47 0.13 3.76; Ti10 2.88 -4.68 1.50; I11 4.04 -2.51 2.86; I12 5.03 -6.24 2.62; I13 1.13 -6.40 2.79; I14 -0.21 -2.75 2.69; Ti(s) 0.06 -0.27 -1.26; Al(s) 1.45 1.89 -0.03; Al(s) -1.33 1.90 -0.03; Ti(s) 2.77 -4.57 -1.22; Al(s) 1.38 -6.77 0.05; Al(s) 4.16 -2.36 0.09; Al(s) 4.14 -6.78 0.02; Al(s) 1.42 -2.40 -0.01; Al(s) 6.86 -6.72 -0.02; Al(s) -1.31 -2.40 0.08"}}, "notes": ["Past the top further bonds part, to give Al(CH3)I* + TiI3* + CH3*, so the path doesn't end at the equation's products, and any backward rate follows only from detailed balance."], "doubts": ["Some of these results are doubtful; see the notes after them."], "notes_on_the_results": {"doubts": ["TiI4* has a moment in r²SCAN+rVV10 that differs from rev-vdW-DF2's by over 2 μB, so that energy may include the slab's own magnetism.", "The top has a moment in r²SCAN+rVV10 that differs from rev-vdW-DF2's by over 2 μB, so that energy may include the slab's own magnetism."]}, "run_times": ["a search for a fragment's poses with the learned potential PET-MAD (93 atoms): 332 s on 16 vCPUs (AMD EPYC).", "a search for a step's saddles with the learned potential PET-MAD (98 atoms): 2,117 s on 16 vCPUs (AMD EPYC).", "rev-vdW-DF2 search for a saddle and its ends in our DFT code, with the learned potential PET-MAD choosing the steps (98 atoms): 1,125 s on 16 vCPUs (AMD EPYC).", "rev-vdW-DF2 relaxation of a slab in our DFT code (84 atoms): 22 s on 16 vCPUs (AMD EPYC).", "rev-vdW-DF2 single point on a slab in our DFT code, with a search for lower electronic states, 3 runs (84 to 98 atoms): 16 to 248 s each on 16 vCPUs (AMD EPYC, Intel Xeon).", "r²SCAN+rVV10 single point on a slab in our DFT code, with a search for lower electronic states, 2 runs (84 to 98 atoms): 87 to 1,368 s each on 16 vCPUs (AMD EPYC).", "optB88-vdW single point on a slab in our DFT code, with a search for lower electronic states, 2 runs (84 to 98 atoms): 23 to 182 s each on 16 vCPUs (AMD EPYC).", "RPBE single point on a slab in our DFT code, with a search for lower electronic states, 2 runs (84 to 98 atoms): 21 to 137 s each on 16 vCPUs (AMD EPYC).", "searches for saddles and their ends with a learned potential, and not DFT (98 atoms): 29 s on one shared H100.", "rev-vdW-DF2 force constants of an adsorbate by finite differences in our DFT code, 3 runs (98 atoms): 689 to 2,442 s each on 16 vCPUs (AMD EPYC, Intel Xeon)."]}